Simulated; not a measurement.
{"formula": "Ru3PdGa4", "space_group": "Pmmm", "property": "relaxed structure and formation energy", "method": {"name": "r²SCAN", "program": "dft", "known_error": "On alloys and other crystals with few anions or none in our tests, it missed measured formation enthalpies by 0.05 eV per atom and volumes by 1.5% on average. Its competing phases and elements may have used one too. Put on one zero, their energies agreed within 0.13 meV per atom in nine of ten, but about one magnetic run in fifty ended in another state."}, "notes": ["A learned potential took the relaxation's first steps, and DFT finished it. No distortion of lower symmetry was looked for, except any that an order of spins or orbitals brings, so the crystal may be unstable against one.", "The hull is built from a list of measured and predicted phases of these elements, in the same method. Most of those were relaxed by a learned potential and then loosely by DFT, which in a few left the potential's cell as it was.", "In our tests the cohesive energies of 22 transition metals missed by 0.4 eV per atom on average, and a compound carries its elements' errors in proportion.", "The states at the Fermi level are averaged over about 0.1 eV.", "A label such as Ru1 counts that element's sites, in the structure's order.", "Our list of phases has no other structure of this formula, so none was compared."], "structure": {"cell": {"a": 3.06, "b": 4.209, "c": 8.483}, "sites": [["Ru", "1a", 0, 0, 0], ["Ru", "2r", 0, 0.5, 0.2582], ["Pd", "1c", 0, 0, 0.5], ["Ga", "1f", 0.5, 0.5, 0], ["Ga", "1h", 0.5, 0.5, 0.5], ["Ga", "2s", 0.5, 0, 0.2408]], "relaxed_in": "r²SCAN", "before_relaxation": {"source": "a calculated one from the Alexandria database", "space_group": "Pmmm", "cell": {"a": 3.097, "b": 4.246, "c": 8.578}, "sites": [["Ru", "1a", 0, 0, 0], ["Ru", "2r", 0, 0.5, 0.2584], ["Pd", "1c", 0, 0, 0.5], ["Ga", "1f", 0.5, 0.5, 0], ["Ga", "1h", 0.5, 0.5, 0.5], ["Ga", "2s", 0.5, 0, 0.241]]}}, "values": {"formation_energy_eV_per_atom": -0.45, "energy_above_hull_meV_per_atom": 2, "cohesive_energy_eV_per_atom": 4.74, "band_gap_eV": 0.0, "states_at_fermi_level_per_eV_per_atom": 0.31, "unenhanced_sommerfeld_coefficient_mJ_per_K2_per_mol_of_atoms": 0.73, "density_g_per_cm3": 10.46, "volume_Å3_per_atom": 13.66, "magnetic_order": "none", "dimensions_of_bonding": 3, "is_polar": false, "nearest_neighbours_Å": {"Ru–Ga": 2.55, "Pd–Ga": 2.6}, "neighbours": {"Ru1": "8 Ga (4 at 2.55 and 4 at 2.60 Å) and 6 Ru (4 at 3.04 and 2 at 3.06 Å)", "Ru2": "8 Ga (2 at 2.56, 4 at 2.61 and 2 at 2.67 Å), 2 Pd at 2.94 Å and 4 Ru (2 at 3.04 and 2 at 3.06 Å)", "Pd": "8 Ga (4 at 2.60 and 4 at 2.68 Å), 4 Ru at 2.94 Å and 2 Pd at 3.06 Å", "Ga1": "8 Ru (4 at 2.60 and 4 at 2.67 Å) and 6 Ga (4 at 2.93 and 2 at 3.06 Å)", "Ga2": "4 Ru at 2.56 Å, 4 Pd at 2.60 Å and 6 Ga (4 at 3.04 and 2 at 3.06 Å)", "Ga3": "6 Ru (2 at 2.55 and 4 at 2.61 Å), 2 Pd at 2.68 Å and 6 Ga (2 at 2.93, 2 at 3.04 and 2 at 3.06 Å)"}, "lowest_mixture_of_other_formulas": [{"formula": "Ru2PdGa3", "space_group": "Cmmm", "share_of_atoms": 0.75, "formation_energy_eV_per_atom": -0.494, "structure_is_by_analogy": true}, {"formula": "RuGa2", "space_group": "Fddd", "share_of_atoms": 0.188, "formation_energy_eV_per_atom": -0.439, "structure_is_from": "the Materials Project"}, {"formula": "Ru", "share_of_atoms": 0.062}], "energy_above_that_mixture_meV_per_atom": 2}, "notes_on_the_results": {"notes": ["The formation energy is relative to hcp Ru, fcc Pd (ferromagnetic in r²SCAN, unlike the real metal; the moments lower it by about 10 meV per atom) and α-Ga.", "The relaxed crystal is itself among the listed phases, one from Alexandria.", "No lower state came from starting with parallel spins."]}, "run_times": {"relaxation_and_ground_state": ["The learned potential PET-MAD, first guess at the structure, which DFT may not use (8 atoms): 11 s on 4 vCPUs (Intel Xeon).", "r²SCAN single point, 5 runs (8 atoms): from 10 s (288 k-points, light settings) to 18 s (800 k-points) on 4 vCPUs (AMD EPYC), summing to 75 s.", "r²SCAN relaxation, 2 runs (8 atoms, 4 steps): 10 s (378 k-points) and 13 s (800 k-points) on 16 vCPUs (AMD EPYC).", "r²SCAN single point with band energies (8 atoms, 420 k-points, bands at 342 k-points): 9 s on 16 vCPUs (AMD EPYC).", "Together these used 14 vCPU-minutes."]}}